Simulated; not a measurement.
{"material": "amorphous SiO₂/largely crystalline HfO₂ with an oxide layer of 75% V and 25% Sc", "family": "dipole layers between amorphous silica and largely crystalline hafnia", "design": {"dopant": "V", "codopant": "Sc", "share": 25}, "added_cations_1e14_per_cm2": {"Sc": 1.81, "V": 5.44}, "method": "Learned potentials made this structure. NEP89 quenched the two films, and PET-MAD relaxed them, and then, with every mass set to 25 u, melted the middle of the stack at 5000 K, held it at 3200 K for 4.5 ps, cooled it to 1400 K in 9 ps and then to 100 K, and relaxed it. r²SCAN at 500 eV (PAW, Γ point, dipole correction) then relaxed it for up to 12 steps, towards 0.12 eV/Å. Atoms tagged 0 stayed where the potentials put them, and those tagged 2 moved as one body. The undoped stacks' and crystalline oxides' values were calculated beforehand in the DFT code, with the same PAW files. A threshold shift is the vacuum step of a blank, which is the same stack with a layer of HfO₂, less this stack's.", "check_against_measurements": "This method missed its check: for six elements, differences between mean shifts were 0.32 V off, where 0.25 was allowed and predicting no change gives 0.44. That supports a large change's direction, and not its size. The other quantities are unchecked. Measured with Sc alone, in other stacks: −0.05 V for a whole film of its oxide, with fixed charge taken out (Adachi et al., ECS Transactions 11(4), 157, 2007). No measured shift was compared for V.", "limits": "There is no silicon channel, gate metal or fixed charge, and the layer was put at the interface by hand. The potentials have no explicit long-range electrostatics. PET-MAD's energies favour large dipoles more than r²SCAN's do, so it probably exaggerates differences between layers. The slab's free faces can set its gap. The melt's height is fixed by an assumed volume for each oxide, which the added thickness mostly repeats.", "note": "This is one small glass. Its step scatters from glass to glass by 0.6 to 1.2 V, depending on the layer, so only the mean of many is a prediction. A state's shares are as the DFT code divides it among the atoms, and another division would give other shares.", "zero_of_the_shifts": "The blank only adds HfO₂ to HfO₂, which should shift nothing, yet its vacuum step lies 0.26 ± 0.05 V from that of the stack with no layer, for an unknown cause. So the zero of these shifts is unsure by about that much, and those from the blank were mostly more negative than the measured ones. This layer's mean shift is negative from the blank and positive from the stack with no layer, so the calculation doesn't show which way it moves a threshold.", "threshold_shift_of_all_cells_V": {"mean": -0.127, "standard_error": 0.072, "cells": 121, "mean_from_the_stack_with_no_layer": 0.141}, "r2SCAN": {"vacuum_step_hafnia_less_silica_eV": -1.628, "slab_gap_eV": 2.535, "highest_filled_state_shares": {"O": 0.95, "Si": 0.03, "Hf": 0.01, "V": 0.01, "Sc": 0.01}, "lowest_empty_state_shares": {"O": 0.24, "Si": 0.01, "Hf": 0.04, "V": 0.71, "Sc": 0.0}, "threshold_shift_V": -0.757, "largest_force_left_eV_per_angstrom": 0.643, "dopants": {"Sc": {"effective_coordination_number": 4.65, "oxygen_bond_angstrom": 2.061, "share_of_its_oxygens_on_Si": 0.64, "share_of_its_oxygens_on_Hf": 0.18}, "V": {"effective_coordination_number": 3.79, "oxygen_bond_angstrom": 1.72, "share_of_its_oxygens_on_Si": 0.36, "share_of_its_oxygens_on_Hf": 0.44}}, "Si_O_Si_bridges": 41, "oxygens_on_one_Si": 14, "O_O_bonds": 0}, "structure_from_the_learned_potentials": {"cell_angstrom": [10.5, 10.5, 30.0], "elements": "O Si Si Si O O O Si O O O Si Si O Si O Si Si Si O Si O O Si O O O Si Si O O O O O Si O O Si O O Si O O O O Si O O Si O O O O Si O Si O O O Si Si O O Si O O O O O O O O Hf O O Hf O O O O Hf O O Hf Hf O Hf O O O Hf O Hf O O O O O Hf O Hf O O O Hf O O Hf O O Hf Hf O O Hf O O O O Hf Hf O O O O Hf O Hf O O Hf O O O Hf O O O Hf O Hf O O Hf V Sc V O O O O O O O O O V O O V V O Sc O O V O O O O", "tags": "11100011111001000110111001011001110001011000001100101011000001110010000121212211121221122211111221212111221211112122221122111122221211222222112111111111111111111111111111", "positions_angstrom": [[1.686, 2.843, 10.866], [2.965, 3.747, 11.212], [6.555, 7.181, 9.379], [1.159, 3.825, 6.155], [6.919, 7.622, 6.171], [6.469, 1.469, 6.392], [10.132, 3.965, 9.983], [0.06, 2.648, 10.834], [9.809, 10.188, 15.052], [7.136, 10.239, 10.999], [3.275, 7.94, 10.964], [8.874, 3.632, 6.48], [10.361, 4.846, 8.656], [10.493, 4.33, 17.037], [3.841, 4.795, 5.959], [1.033, 4.197, 7.742], [7.846, 0.888, 7.07], [7.211, 1.115, 10.134], [3.273, 9.511, 10.393], [4.77, 3.497, 5.56], [7.862, 5.893, 11.714], [10.243, 1.112, 10.361], [9.682, 7.542, 14.087], [8.081, 8.376, 7.055], [1.217, 0.791, 8.392], [7.178, 7.084, 12.634], [1.856, 8.238, 7.573], [4.024, 5.768, 14.659], [0.583, 10.449, 9.592], [8.982, 2.022, 6.774], [10.392, 9.069, 9.024], [3.642, 6.749, 13.412], [5.891, 8.022, 10.581], [5.476, 6.227, 15.172], [2.26, 1.358, 7.289], [3.602, 4.779, 7.558], [3.718, 9.927, 8.782], [8.917, 8.945, 14.476], [2.317, 4.683, 5.366], [7.984, 2.231, 10.978], [4.84, 1.433, 11.536], [7.567, 8.204, 8.614], [1.594, 2.268, 6.14], [10.159, 4.002, 5.529], [4.715, 6.122, 5.637], [6.066, 3.047, 6.443], [2.604, 5.254, 11.646], [5.632, 1.645, 10.145], [0.318, 7.854, 8.048], [0.245, 6.421, 8.822], [1.722, 9.917, 10.583], [8.157, 9.908, 6.513], [0.276, 5.165, 13.872], [4.162, 3.597, 8.5], [10.023, 2.848, 12.356], [2.741, 6.844, 12.072], [7.372, 3.883, 5.919], [3.384, 2.216, 8.101], [7.768, 0.681, 8.655], [3.17, 9.232, 7.406], [5.41, 7.195, 6.647], [3.998, 4.013, 10.009], [7.354, 5.972, 10.172], [10.441, 6.521, 13.051], [5.585, 6.609, 8.162], [2.811, 0.039, 6.513], [4.034, 0.055, 11.371], [9.612, 7.793, 6.927], [8.996, 4.578, 7.803], [4.389, 8.449, 6.715], [5.712, 3.369, 8.015], [4.093, 2.474, 20.169], [4.223, 0.023, 24.205], [2.652, 0.207, 18.812], [5.695, 0.024, 22.82], [3.655, 0.302, 20.568], [2.93, 8.78, 24.577], [8.215, 7.022, 22.626], [7.297, 9.886, 18.346], [5.528, 0.178, 19.851], [2.224, 3.44, 20.47], [8.218, 3.523, 22.627], [3.99, 4.18, 14.239], [4.223, 3.523, 24.208], [6.807, 5.276, 23.111], [1.565, 9.014, 20.828], [0.488, 0.127, 19.688], [5.69, 7.024, 22.818], [0.124, 1.773, 24.628], [0.123, 8.774, 24.63], [0.369, 5.361, 19.022], [7.037, 8.689, 20.933], [8.456, 3.274, 20.419], [7.237, 5.098, 20.996], [1.965, 5.415, 20.966], [2.97, 0.024, 22.619], [5.371, 8.772, 24.633], [7.116, 1.84, 21.119], [9.475, 3.523, 24.208], [8.08, 9.448, 13.234], [1.556, 5.278, 23.106], [0.219, 0.848, 17.752], [9.397, 1.333, 20.17], [1.694, 1.5, 20.932], [1.56, 1.775, 23.104], [0.439, 7.026, 22.815], [4.356, 6.914, 19.152], [6.81, 1.773, 23.113], [4.158, 8.829, 20.636], [1.223, 2.531, 14.624], [2.733, 7.377, 20.443], [8.049, 6.816, 20.522], [5.695, 3.524, 22.821], [9.44, 9.32, 19.571], [1.559, 8.776, 23.103], [0.444, 0.025, 22.814], [0.121, 5.275, 24.63], [5.368, 5.275, 24.634], [3.849, 2.664, 12.109], [8.613, 8.497, 17.762], [9.473, 7.024, 24.207], [8.221, 0.017, 22.627], [2.281, 4.197, 18.628], [6.281, 2.988, 14.831], [4.812, 1.846, 17.588], [3.434, 5.666, 17.848], [2.968, 3.526, 22.623], [9.478, 0.021, 24.207], [8.181, 5.276, 24.581], [8.184, 1.776, 24.582], [7.705, 0.085, 20.271], [2.928, 5.28, 24.577], [9.042, 2.823, 14.652], [6.997, 2.729, 18.927], [6.808, 8.774, 23.111], [2.963, 7.033, 22.621], [0.442, 3.526, 22.815], [2.931, 1.776, 24.576], [4.22, 7.026, 24.206], [5.371, 1.773, 24.633], [3.719, 0.299, 16.95], [9.59, 6.608, 17.578], [8.181, 8.773, 24.584], [5.584, 8.682, 19.075], [5.323, 2.845, 18.823], [7.23, 6.554, 14.652], [9.0, 5.041, 17.123], [0.13, 8.859, 17.169], [1.238, 7.284, 12.48], [2.066, 10.255, 15.942], [7.221, 7.338, 18.703], [0.123, 3.673, 20.134], [8.002, 8.341, 15.738], [4.699, 9.213, 17.373], [5.855, 1.626, 12.817], [5.479, 9.184, 13.005], [4.863, 2.594, 14.192], [9.922, 6.532, 20.297], [8.04, 5.143, 15.742], [6.689, 8.883, 12.053], [10.498, 3.368, 14.038], [3.066, 5.937, 15.959], [7.798, 2.696, 12.919], [9.462, 6.2, 11.792], [4.998, 4.408, 18.27], [0.448, 10.298, 16.417], [8.621, 4.626, 18.799], [4.158, 1.38, 15.144], [1.859, 6.771, 18.679], [7.493, 4.612, 12.616]]}, "structure_after_r2SCAN": {"cell_angstrom": [10.5, 10.5, 30.0], "elements": "O Si Si Si O O O Si O O O Si Si O Si O Si Si Si O Si O O Si O O O Si Si O O O O O Si O O Si O O Si O O O O Si O O Si O O O O Si O Si O O O Si Si O O Si O O O O O O O O Hf O O Hf O O O O Hf O O Hf Hf O Hf O O O Hf O Hf O O O O O Hf O Hf O O O Hf O O Hf O O Hf Hf O O Hf O O O O Hf Hf O O O O Hf O Hf O O Hf O O O Hf O O O Hf O Hf O O Hf V Sc V O O O O O O O O O V O O V V O Sc O O V O O O O", "tags": "11100011111001000110111001011001110001011000001100101011000001110010000121212211121221122211111221212111221211112122221122111122221211222222112111111111111111111111111111", "positions_angstrom": [[1.683, 2.846, 10.906], [2.982, 3.735, 11.191], [6.559, 7.18, 9.37], [1.159, 3.825, 6.155], [6.919, 7.622, 6.171], [6.469, 1.469, 6.392], [10.149, 3.972, 9.998], [0.052, 2.65, 10.859], [10.016, 10.497, 14.324], [6.968, 10.301, 10.995], [3.282, 7.917, 10.756], [8.874, 3.632, 6.48], [10.361, 4.846, 8.656], [10.353, 4.719, 16.465], [3.841, 4.795, 5.959], [1.033, 4.197, 7.742], [7.846, 0.888, 7.07], [7.175, 1.144, 10.091], [3.29, 9.519, 10.359], [4.77, 3.497, 5.56], [7.746, 5.826, 11.749], [10.271, 1.108, 10.39], [10.06, 7.684, 14.054], [8.081, 8.376, 7.055], [1.217, 0.791, 8.392], [7.021, 6.978, 12.68], [1.856, 8.238, 7.573], [3.82, 5.988, 14.482], [0.592, 10.45, 9.598], [8.982, 2.022, 6.774], [10.392, 9.069, 9.024], [3.643, 6.984, 13.215], [5.904, 8.033, 10.589], [5.03, 6.595, 15.449], [2.26, 1.358, 7.289], [3.602, 4.779, 7.558], [3.718, 9.927, 8.782], [9.244, 9.091, 14.072], [2.317, 4.683, 5.366], [8.028, 2.195, 10.913], [4.867, 1.391, 11.514], [7.567, 8.204, 8.614], [1.594, 2.268, 6.14], [10.159, 4.002, 5.529], [4.715, 6.122, 5.637], [6.066, 3.047, 6.443], [2.67, 5.246, 11.616], [5.598, 1.676, 10.101], [0.318, 7.854, 8.048], [0.245, 6.421, 8.822], [1.757, 9.96, 10.588], [8.157, 9.908, 6.513], [0.426, 5.148, 13.717], [4.162, 3.597, 8.5], [10.017, 2.845, 12.404], [2.733, 6.863, 11.877], [7.372, 3.883, 5.919], [3.384, 2.216, 8.101], [7.768, 0.681, 8.655], [3.17, 9.232, 7.406], [5.41, 7.195, 6.647], [4.016, 4.01, 10.002], [7.36, 6.007, 10.17], [10.483, 6.539, 12.978], [5.585, 6.609, 8.162], [2.811, 0.039, 6.513], [4.115, -0.033, 11.403], [9.612, 7.793, 6.927], [8.996, 4.578, 7.803], [4.389, 8.449, 6.715], [5.712, 3.369, 8.015], [4.268, 2.918, 19.664], [4.435, 0.509, 23.7], [2.843, 0.599, 18.372], [5.907, 0.51, 22.315], [3.859, 0.756, 20.113], [3.142, 9.266, 24.072], [8.427, 7.508, 22.121], [7.484, 10.38, 17.871], [5.728, 0.649, 19.387], [2.4, 3.938, 19.942], [8.43, 4.009, 22.122], [4.148, 4.479, 13.96], [4.435, 4.009, 23.703], [7.019, 5.762, 22.606], [1.784, 9.49, 20.339], [0.692, 0.637, 19.172], [5.902, 7.51, 22.313], [0.336, 2.259, 24.123], [0.335, 9.26, 24.125], [0.566, 5.857, 18.403], [7.261, 9.156, 20.43], [8.642, 3.779, 19.896], [7.437, 5.584, 20.519], [2.176, 5.89, 20.474], [3.182, 0.51, 22.114], [5.583, 9.258, 24.128], [7.301, 2.346, 20.611], [9.687, 4.009, 23.703], [8.495, 9.161, 12.633], [1.768, 5.764, 22.601], [0.513, 1.32, 17.258], [9.588, 1.835, 19.66], [1.881, 1.992, 20.42], [1.772, 2.261, 22.6], [0.651, 7.512, 22.31], [4.586, 7.35, 18.694], [7.022, 2.259, 22.608], [4.366, 9.289, 20.172], [0.982, 2.329, 14.711], [2.938, 7.834, 19.933], [8.292, 7.268, 20.002], [5.907, 4.01, 22.316], [9.655, 9.815, 19.082], [1.771, 9.262, 22.598], [0.656, 0.511, 22.309], [0.334, 5.761, 24.126], [5.58, 5.761, 24.129], [3.875, 2.637, 12.065], [8.833, 9.041, 17.298], [9.685, 7.51, 23.702], [8.433, 0.503, 22.122], [2.458, 4.702, 18.121], [6.339, 3.101, 14.698], [5.042, 2.124, 17.156], [3.693, 6.133, 17.302], [3.18, 4.012, 22.119], [9.69, 0.507, 23.702], [8.393, 5.762, 24.076], [8.396, 2.262, 24.077], [7.908, 0.582, 19.775], [3.14, 5.766, 24.072], [8.938, 3.165, 14.638], [7.233, 3.201, 18.388], [7.02, 9.26, 22.606], [3.175, 7.519, 22.116], [0.654, 4.012, 22.31], [3.143, 2.262, 24.071], [4.432, 7.512, 23.701], [5.584, 2.259, 24.128], [3.846, 0.6, 16.588], [9.799, 7.114, 17.033], [8.393, 9.259, 24.079], [5.806, 9.115, 18.649], [5.537, 3.198, 18.334], [6.682, 7.394, 14.642], [8.978, 5.64, 16.651], [0.137, 9.49, 16.503], [1.194, 7.228, 12.152], [2.248, 10.49, 15.493], [7.43, 7.809, 18.207], [0.282, 4.196, 19.566], [8.12, 8.868, 15.29], [4.932, 9.56, 16.9], [5.903, 1.64, 12.758], [5.906, 9.113, 13.336], [4.93, 2.856, 13.966], [10.171, 7.029, 19.727], [7.835, 5.949, 15.409], [6.803, 8.866, 11.983], [10.445, 3.442, 14.082], [2.655, 6.001, 15.58], [7.801, 2.686, 12.84], [9.328, 6.153, 11.914], [5.126, 4.732, 17.754], [0.654, 10.927, 15.75], [8.71, 5.271, 18.36], [4.039, 1.769, 14.862], [2.098, 7.245, 18.157], [7.282, 4.435, 12.342]]}, "run_times": ["melt and quench of 2 cells with the learned potential PET-MAD, 64 runs (170 atoms): 3,135 to 6,532 s each on 4 vCPUs (AMD EPYC).", "r²SCAN relaxation, 127 runs (170 atoms): 95 to 1,466 s each on 16 vCPUs (AMD EPYC, Intel Xeon).", "HSE06 single point, 4 runs (170 atoms): 606 to 835 s each on 16 vCPUs (AMD EPYC)."]}